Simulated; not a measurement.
{"formula": "Zr3Sn", "space_group": "Pm-3n", "property": "magnetic moments under pressure", "method": {"name": "r²SCAN, from cells of slightly less and more volume with the shape and atoms relaxed, at 0 K", "program": "dft", "known_error": "In our tests of r²SCAN on three strongly magnetic metals, the net moment's fall with pressure was within 12% of the measured one in two of them, but three times too small in YFe₂, and in 29 crystals whose d ln m/d ln V was 1 or more, another meta-GGA found no magnetic order in half, and typically differed by a factor of two in the rest."}, "notes": ["The values leave out spin–orbit coupling."], "caution": "The crystal's structure or ground state is in some doubt; see the notes after the results.", "structure": {"cell": {"a": 5.637}, "sites": [["Zr", "6c", 0.25, 0, 0.5], ["Sn", "2a", 0, 0, 0]], "relaxed_in": "r²SCAN", "starting_structure": "a calculated one from the Materials Project"}, "values": {"log_moment_slope_with_log_volume": 1.21, "hydrostatic_bulk_modulus_GPa": 105}, "ground_state": {"method": "r²SCAN", "program": "dft", "energy_above_hull_meV_per_atom": 24, "magnetic_order": "ferromagnetic"}, "notes_on_the_results": {"notes": ["With 2% less and more volume (steps of 0.02 in ln V), and the shape and atoms relaxed, in the same magnetic order, the pressure changes by +2.19 and −2.03 GPa, which is a bulk modulus of 105 GPa.", "The integral of the spin density's size, which is 0.26 μB per atom, changes by −2.44% when squeezed and by +2.40% when stretched, so d ln m/d ln V is 1.21. The net moment changes by −0.022 and +0.022 μB per formula unit.", "The remaining notes are on the crystal's structure and ground state.", "DFT often gives a metal weak moments that the real one lacks, so this one's may not be real."]}, "run_times": {"this_property": ["r²SCAN relaxation in a fixed cell, 3 runs (8 atoms, 500 k-points, spin-polarised, 1 step): 7 to 9 s each on 16 vCPUs (AMD EPYC), summing to 25 s."]}}